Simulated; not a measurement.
{"fragment": "cyclo[CH2CHCHCHCHCH]", "formula": "C6H7", "face": "C54-TiSi₂(111)", "about": "Part of a network of reactions for the thermal atomic layer deposition of TiSi2 on itself. The slab was cut from the crystal at rev-vdW-DF2's lattice (a = 4.805, b = 8.267, c = 8.541 Å), and is 6.9 Å thick, with its lowest 42% of atoms held and Si outermost. In rev-vdW-DF2 it had the lowest surface energy of 26 endings of 9 low-index faces that aren't polar, each in its smallest cell, at chemical potentials midway between those of the film's equilibria with its two neighbouring solids. In rev-vdW-DF2's tests of this slab with Cl, CO and an adatom, a finer k-mesh than the energies' moved an energy of adsorption by up to 0.01 eV (1.1%), a wider cell (where the site was the same) by 0.006 eV (0.5%), and more held layers by 0.04 eV (3.5%), where the percentages are of those energies' mean size. The film is taken to be this form of the crystal, though it may grow in another, or be amorphous.", "method": "Plane-wave PAW DFT. rev-vdW-DF2 made the structures and vibrations, from starts that learned potentials proposed, and r²SCAN+rVV10, optB88-vdW and RPBE are single points on those structures. optB88-vdW is close kin to rev-vdW-DF2, so their agreement shows little, and RPBE has no dispersion, so it binds large fragments too weakly. A star marks what is adsorbed. Each fragment is alone in its cell on a clean face, where a film that grows is crowded and rough. Energies are electronic, with no zero-point energy unless they say so. The slab is Ti24Si48, with its lowest 30 atoms held, in a cell of 1.36 nm² by 25 Å, with a dipole correction. Its k-mesh is 2×2 shifted for structures and 3×3 for energies, which are extrapolated from a Gaussian smearing of 0.2 eV. Each energy had a search for lower electronic states. rev-vdW-DF2's also tested for a magnet, and the other methods have spin only where it found one. Free molecules and solids were relaxed in rev-vdW-DF2 too, in cells and meshes of their own, and each method has one cutoff for them and the slab. Atoms count as bonded within 1.22 times the sum of their covalent radii plus 0.1 Å, and hollows of different stacking aren't told apart. Wavenumbers are with the slab held still, so by the reduced mass the stretch of a bond to one of its atoms is too low, by up to about half where that atom is much the lighter.", "search": "The learned potential PET-MAD relaxed 112 starts, which were made by docking it at random sites. It then tried 96 changes to the lowest. Another learned potential relaxed 144 more starts. DFT relaxed 5 of the proposed structures.", "known_errors": ["Against 9 binding energies of H, O and small molecules on Ru, Rh and Ir, derived from measurements, the mean absolute error was 0.33 eV (29% of the mean size) in rev-vdW-DF2, 0.49 (43%) in r²SCAN+rVV10, 0.33 (29%) in optB88-vdW and 0.29 (25%) in RPBE. In rev-vdW-DF2, all of them were too strong. RPBE's error is mostly that of NH₃ and two alkanes, which it binds too weakly or not at all. In rev-vdW-DF2, 7 differences between them of over 0.2 eV (0.61 on average) were 25% off, and 100% had the right sign. So rev-vdW-DF2 missed our pass mark (0.2 eV and 25%, with differences under 50% off and 85% right in sign). Trends between faces are barely tested. No measured case had a halogen, a precursor or a large ligand, or was on Mo or a compound.", "A random 75 early fragments were searched again, about three times as hard and from another seed. In rev-vdW-DF2 that found a state over 0.1 eV lower (3% of a mean formation energy) in 6 of them, by at most 0.8 eV. The larger ones among them had had about 50 to 65 starts on PET-MAD, where later ones have 112."], "first_starts_that_became_something_else_on_PET-MAD": {"cyclo[CCHCH2CHCHCH]* + H*": 3, "[CH]1[CH][CH]2[CH][CH]2[CH2]1*": 2, "[CH]1[CH][CH]2[CH2][CH]2[CH]1*": 1}, "formation_energy_eV": {"reaction": "6 CH4(g) → cyclo[CH2CHCHCHCHCH]* + 8.5 H2(g)", "rev-vdW-DF2": 6.16, "r²SCAN+rVV10": 7.01, "optB88-vdW": 6.07, "RPBE": 7.88, "range": "1.81 eV, 27% of their mean size (0.94 eV without RPBE)", "signs": "agree"}, "in_rev-vdW-DF2": {"bonded": "C to 1 Si", "bonds_to_the_slab_Å": {"C5–Si(s)": [2.0]}, "own_bonds_Å": {"C1–C3": 1.36, "C3–C5": 1.47, "C5–C7": 1.52, "C7–C10": 1.5, "C1–C12": 1.45, "C10–C12": 1.37}, "bader_charge_e": -0.51, "bader_charges_e": {"C1": -0.04, "C3": -0.03, "C5": -0.49, "C7": 0.05, "C10": -0.1, "C12": -0.07}, "work_function_eV": {"clean": 4.68, "with_it": 4.27}, "largest_move_of_a_slab_atom_Å": 0.37, "poses_and_their_eV_above_it_on_the_structures_mesh": [["C to 1 Si", 0.0], ["C to 1 Si", 0.05], ["C to 1 Si (×2)", 0.12], ["C to 1 Si", 0.13], ["C to 1 Si (×2)", 0.16]], "structure_Å": "C1 0.00 0.00 2.46; H2 1.00 -0.41 2.62; C3 -1.11 -0.79 2.48; H4 -1.01 -1.87 2.63; C5 -2.42 -0.22 2.16; H6 -3.26 -0.86 2.46; C7 -2.57 1.23 2.61; H8 -2.61 1.29 3.72; H9 -3.51 1.67 2.23; C10 -1.37 2.00 2.14; H11 -1.45 3.09 2.08; C12 -0.14 1.40 2.12; H13 0.76 2.00 1.97; Si(s) -2.53 -0.12 0.16"}, "run_times": ["a search for a fragment's poses with the learned potential PET-MAD (85 atoms): 463 s on 16 vCPUs (AMD EPYC).", "relaxations with a learned potential, and not DFT (85 atoms): 23 s on one shared H100.", "rev-vdW-DF2 relaxation of a slab, 6 runs (72 to 85 atoms): 25 to 273 s each on 16 vCPUs (AMD EPYC).", "rev-vdW-DF2 single point on a slab, with a search for lower electronic states, 3 runs (72 to 85 atoms): 14 to 272 s each on 16 vCPUs (AMD EPYC).", "r²SCAN+rVV10 single point on a slab, with a search for lower electronic states, 2 runs (72 to 85 atoms): 85 to 108 s each on 16 vCPUs (AMD EPYC).", "optB88-vdW single point on a slab, with a search for lower electronic states, 2 runs (72 to 85 atoms): 27 to 55 s each on 16 vCPUs (AMD EPYC).", "RPBE single point on a slab, with a search for lower electronic states, 2 runs (72 to 85 atoms): 19 to 28 s each on 16 vCPUs (AMD EPYC).", "rev-vdW-DF2 force constants of an adsorbate by finite differences in the DFT code, 3 runs (85 atoms): 275 to 387 s each on 16 vCPUs (AMD EPYC)."]}